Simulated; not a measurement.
{"formula": "Co10Ge3O16", "space_group": "R-3m", "property": "surface energy and band edges", "of": {"face": "(1 0 -1 4)", "terminations": ["O, with Co6O6 at 0.21 Å beneath it as cut", "Ge, with Co4GeO8 at 1.03 Å beneath it as cut"]}, "method": {"name": "r²SCAN+U (U = 2.3 eV on Co) on a slab", "program": "dft"}, "notes": ["The cut breaks 14.1 Co–O (2.08 to 2.14 Å) and 4.2 Ge–O (1.78 to 1.89 Å) bonds per nm², for the two new faces together.", "The slab's two sides differ, so its energy and stress are their means, and any pair of numbers is in the order of the terminations.", "In the slab, the orbitals that have a U started from the crystal's own filling. The free atoms were slightly shaken. The outer ions' other fillings weren't searched, and one may lie lower.", "The slab is bare and stoichiometric. A learned potential (PET-OMat) chose its cut and starting positions, from which r²SCAN+U relaxed it, with its middle held.", "The remaining notes are on the crystal's structure and ground state.", "In our tests on oxides, the gap in r²SCAN with a U missed measured ones by 0.5 eV on average, and was about as often too wide as too narrow.", "r²SCAN+U can choose the wrong magnetic order, or give one to a crystal that really has none."], "caution": "Some of these results are doubtful; see the notes after them.", "structure": {"cell": {"a": 5.961, "c": 28.994}, "sites": [["Co", "3a", 0, 0, 0], ["Co", "9d", 0.5, 0, 0.5], ["Co", "18h", 0.1633, 0.8367, 0.5853], ["Ge", "3b", 0, 0, 0.5], ["Ge", "6c", 0, 0, 0.311], ["O", "6c", 0, 0, 0.1236], ["O", "6c", 0, 0, 0.3727], ["O", "18h", 0.1496, 0.8504, 0.4622], ["O", "18h", 0.1639, 0.8361, 0.7079]], "relaxed_in": "r²SCAN+U (U = 2.3 eV on Co)", "starting_structure": "a measured one from the Crystallography Open Database", "slab": {"atoms": 87, "thickness_A": 12.6, "surface_cell": {"a": 5.96, "b": 11.86, "gamma": 89.9}}}, "values": {"mean_surface_energy_J_per_m2": null, "ionisation_energy_eV": null, "electron_affinity_eV": null}, "ground_state": {"method": "r²SCAN+U", "program": "dft", "energy_above_hull_meV_per_atom": 0, "magnetic_order": "ferrimagnetic"}, "notes_on_the_results": {"notes": ["The slab, or the cell that it's set against, may not have kept the crystal's state of spins and orbitals. So its figures are unreliable, and none is given as a value."], "on_the_method": {"known_error": "None applies, since it gives no value."}}, "run_times": {"this_property": ["The learned potential PET-OMat, first guess at the structure, which DFT may not use (29 atoms): 16 s on 4 vCPUs (AMD EPYC).", "The learned potential PET-OMat, screening and relaxations of candidate slabs, 6 runs: from 9 s (at most 96 atoms) to 5.8 min (at most 188 atoms, 7 faces) on 16 vCPUs (AMD EPYC), summing to 13 min.", "r²SCAN+U single point, 16 runs (spin-polarised): from 13 s (29 atoms, 48 k-points) to 17 min (116 atoms, 8 k-points, cell with vacuum) on 16 vCPUs, summing to 1.9 h.", "r²SCAN+U single point, 4 runs (spin-polarised, cell with vacuum): from 37 min (87 atoms, 100 k-points) to 82 min (116 atoms, 60 k-points) on 32 vCPUs, summing to 3.6 h.", "r²SCAN+U relaxation in a fixed cell, 5 runs (spin-polarised): from 3.4 min (29 atoms, 48 k-points, 5 steps) to 21 min (87 atoms, 6 k-points, cell with vacuum, 16 steps) on 16 vCPUs, summing to 49 min.", "r²SCAN+U single point, with its SCF unconverged, 4 runs (174 atoms, 8 k-points, spin-polarised, cell with vacuum): 2.2 to 4.3 h each on 32 vCPUs (Intel Xeon), summing to 13 h.", "r²SCAN+U single point, out of memory, 2 runs (174 atoms, 8 k-points, spin-polarised, cell with vacuum): 16 to 38 s each on 32 vCPUs.", "r²SCAN+U single point with band energies (29 atoms, 24 k-points, bands at 1 k-point, spin-polarised): 19 s on 4 vCPUs (AMD EPYC).", "HSE06 single point with band energies (29 atoms, 24 k-points, bands at 1 k-point, spin-polarised): 4.2 min on 16 vCPUs (Intel Xeon).", "Together these used 571 vCPU-hours.", "These runs were for 7 cuts of its faces together."]}}